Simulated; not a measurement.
{"formula": "Sb3O4F", "space_group": "P2_1/c", "property": "point defect", "of": {"defect": "F vacancy"}, "method": {"name": "HSE06 supercell at one k-point, with the atoms held where r²SCAN left them after a search in PBEsol, and corrected for its size", "program": "VASP 6.6.1, with our DFT code for the band gap and the permittivities, and pydefect 0.10.1 for the correction", "known_error": "Seven anion vacancies' levels were 0.5 eV from measured ones on average."}, "notes": ["The remaining notes are on the crystal's structure and ground state.", "The gap in r²SCAN is typically 20 to 30% too narrow, by our tests."], "caution": "Some of these results are doubtful; see the notes after them.", "structure": {"cell": {"a": 5.657, "b": 4.788, "c": 20.553, "beta": 94.27}, "sites": [["Sb", "4e", 0.1825, 0.0715, 0.0811], ["Sb", "4e", 0.2092, 0.0587, 0.7348], ["Sb", "4e", 0.3102, 0.5186, 0.9282], ["O", "4e", 0.1045, 0.1231, 0.6423], ["O", "4e", 0.0937, 0.6689, 0.7301], ["O", "4e", 0.1173, 0.6968, 0.4689], ["O", "4e", 0.3775, 0.1685, 0.5297], ["F", "4e", 0.3972, 0.6819, 0.3613]], "relaxed_in": "r²SCAN", "starting_structure": "a calculated one from the Materials Cloud three-dimensional crystals database, as copied in the data set Massive Atomic Diversity"}, "values": {"host_band_gap_eV": 3.99, "stable_charges": [1, -1], "further_charges_may_be_stable": true, "transition_levels": [{"charges": "+1/-1", "above_valence_band_eV": 2.78, "below_conduction_band_eV": 1.21}]}, "ground_state": {"method": "r²SCAN", "program": "our DFT code", "energy_above_hull_meV_per_atom": 0, "magnetic_order": "none"}, "notes_on_the_results": {"notes": ["Charges from +1 to −1 were calculated, in a supercell of 128 atoms whose images lie 11.1 Å apart. There, at one mean-value k-point, away from Γ, VASP relaxed five defect structures with PBEsol, and then, with r²SCAN, the best at each charge that the defect held. A relaxation stops, often at its first step in the second functional, once it is predicted to gain under 4 meV more in the first or 8 meV in the second, and that gain is counted. One that runs out of steps may have up to 50 meV left. The size correction (after Kumagai and Oba) uses a static permittivity taken as 9.3 to 13.9 by axis. In our DFT code's perturbation theory with r²SCAN a polar vibration is too near zero in frequency to fix the permittivity, and that vibration is taken as real and very soft.", "VASP then ran HSE06 on three of the defect's structures and on the perfect cell, with the atoms held. Those are the states that were stable in r²SCAN or might become so, and the hybrid hasn't tested any other charge. The valence-band top is the perfect cell's highest level, moved by r²SCAN's step from its k-point to the true top, and the gap of 4.0 eV is HSE06's by our DFT code. These values leave out spin–orbit coupling, which narrows the ground state's gap by 0.03 eV.", "As the Fermi level rises through the gap, the defect's charge goes from +1 to −1. (+1/−1) lies 2.78 eV above the valence-band top and 1.21 eV below the conduction-band bottom. It takes more than one electron at once, but there the charge 0 lies 0.01 eV higher, so near that a negative U isn't shown.", "Counting from the valence-band top, the study from r²SCAN's energies, in the same gap, has (+1/0) at 2.65 eV; (0/−1) at 2.70 eV.", "At a charge of +1, its nearest Sb (at first 2.07 Å away) moves about 0.3 Å outwards. At a charge of −1, its nearest Sb (at first 2.07 Å away) moves about 0.65 Å inwards.", "HSE06 often makes so wide a gap too narrow, by a few tenths of an eV or, in the widest, by over 2 eV, so levels may lie further from one edge or both than is given, and one just inside the true gap may be missed."]}, "run_times": {"this_property": ["Our DFT code, r²SCAN single point (32 atoms, 16 k-points): 14 s on 4 vCPUs (AMD EPYC).", "Our DFT code, HSE06 single point with band energies (32 atoms, 12 k-points, bands at 2 k-points): 3.1 min on 16 vCPUs (AMD EPYC).", "Our DFT code, r²SCAN single point with band energies (32 atoms, 36 k-points, bands at 4 k-points): 14 s on 16 vCPUs (AMD EPYC).", "Our DFT code, r²SCAN DFPT Γ-point phonons, permittivity and Born charges with their ground state (32 atoms, 16 k-points, further k-points of its own for the field's response): 1.8 min on 16 vCPUs (AMD EPYC).", "pydefect, finite-size charge corrections, 6 runs: 2 to 5 s each on 4 vCPUs, summing to 21 s.", "Its runs, timed or not, include those on the perfect crystal, and the semilocal search for the defect's structures."]}}